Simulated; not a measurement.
{"formula": "La2NiIr3Si4", "space_group": "P-4m2", "property": "relaxed structure and formation energy", "method": {"name": "r²SCAN", "program": "dft", "known_error": "On magnetic metals in our tests, it missed measured formation enthalpies by 0.08 eV per atom and volumes by 2% on average. Its competing phases and elements may have used any of our builds. Put on one zero, their energies agreed within 0.13 meV per atom in nine of ten, but about one magnetic run in fifty ended in another state."}, "notes": ["A learned potential took the relaxation's first steps, and DFT finished it. No distortion of lower symmetry was looked for, except any that an order of spins or orbitals brings, so the crystal may be unstable against one.", "The values with spin–orbit coupling rest on a further run, with no atom moved and the spins started along c. All the others leave it out.", "The hull is built from a list of measured and predicted phases of these elements, in the same method. Most of those were relaxed by a learned potential and then loosely by DFT, which in a few left the potential's cell as it was.", "In our tests the cohesive energies of 22 transition metals missed by 0.4 eV per atom on average, and a compound carries its elements' errors in proportion.", "The states at the Fermi level are averaged over about 0.1 eV.", "A label such as Ir1 counts that element's sites, in the structure's order.", "The formation energy is relative to double hcp La, ferromagnetic fcc Ni, fcc Ir and diamond Si.", "Our list of phases has no other structure of this formula, so none was compared."], "caution": "Some of these results are doubtful; see the notes after them.", "values": {"formation_energy_eV_per_atom": -0.985, "energy_above_hull_meV_per_atom": 53, "cohesive_energy_eV_per_atom": 6.24, "band_gap_eV": 0.0, "states_at_fermi_level_per_eV_per_atom": 0.59, "unenhanced_sommerfeld_coefficient_mJ_per_K2_per_mol_of_atoms": 1.39, "density_g_per_cm3": 9.78, "volume_Å3_per_atom": 17.41, "magnetic_order": "antiferromagnetic", "kind_of_order_is_decided_in_this_method": false, "net_moment_μB_per_formula_unit": 0.0, "formation_energy_with_spin_orbit_eV_per_atom": -0.984, "band_gap_with_spin_orbit_eV": 0.0, "states_at_fermi_level_with_spin_orbit_per_eV_per_atom": 0.56, "dimensions_of_bonding": 3, "is_polar": false, "nearest_neighbours_Å": {"Ir–Si": 2.44, "Ni–Si": 2.44, "La–Ir": 3.2}, "neighbours": {"La": "6 Ir (4 at 3.20 and 2 at 3.27 Å), 8 Si at 3.22 Å and 2 Ni at 3.27 Å [1 more Si at 3.75 Å]", "Ni": "4 Si at 2.44 Å, 4 Ir at 2.96 Å and 4 La at 3.27 Å", "Ir1": "4 Si at 2.44 Å, 4 Ni at 2.96 Å and 4 La at 3.27 Å", "Ir2": "5 Si (4 at 2.44 and 1 at 2.46 Å) and 4 La at 3.20 Å", "Si1 and Si2": "4 Ir at 2.44 Å, 4 Si at 2.96 Å and 4 La at 3.22 Å", "Si3": "2 Ni at 2.44 Å, 3 Ir (2 at 2.44 and 1 at 2.46 Å) and 4 La at 3.22 Å [1 more La at 3.75 Å]"}, "shortest_distances_of_other_pairs_Å": {"Ir–Ir": 3.89}, "lowest_mixture_of_other_formulas": [{"formula": "LaIr2Si2", "space_group": "I4/mmm", "share_of_atoms": 0.667, "formation_energy_eV_per_atom": -1.125, "structure_is_from": "the Materials Project"}, {"formula": "La2Ni3IrSi4", "space_group": "P-4m2", "share_of_atoms": 0.333, "formation_energy_eV_per_atom": -0.865, "structure_is_from": "Alexandria"}], "energy_above_that_mixture_meV_per_atom": 53}, "structure": {"cell": {"a": 4.192, "c": 9.909}, "sites": [["La", "2g", 0, 0.5, 0.2528], ["Ni", "1a", 0, 0, 0], ["Ir", "1b", 0.5, 0.5, 0], ["Ir", "2g", 0, 0.5, 0.6268], ["Si", "1c", 0.5, 0.5, 0.5], ["Si", "1d", 0, 0, 0.5], ["Si", "2g", 0, 0.5, 0.8748]], "relaxed_in": "r²SCAN", "before_relaxation": {"source": "a calculated one from the Alexandria database", "space_group": "P-4m2", "cell": {"a": 4.227, "c": 9.875}, "sites": [["La", "2g", 0, 0.5, 0.2534], ["Ni", "1a", 0, 0, 0], ["Ir", "1b", 0.5, 0.5, 0], ["Ir", "2g", 0, 0.5, 0.6268], ["Si", "1c", 0.5, 0.5, 0.5], ["Si", "1d", 0, 0, 0.5], ["Si", "2g", 0, 0.5, 0.8761]]}}, "notes_on_the_results": {"notes": ["The magnetic order is undecided, since the lowest states are too close to rank with confidence. DFT often gives a metal weak moments that the real one lacks, so this one's may not be real."]}, "run_times": {"relaxation_and_ground_state": ["The learned potential PET-OMat, first guess at the structure, which DFT may not use (10 atoms): 8 s on 4 vCPUs (AMD EPYC).", "r²SCAN single point, 9 runs: from 12 s (10 atoms, 196 k-points, light settings) to 58 s (20 atoms, 98 k-points, spin-polarised, light settings) on 4 vCPUs (AMD EPYC), summing to 4.3 min.", "r²SCAN single point, 6 runs (spin-polarised): from 14 s (20 atoms, 108 k-points, light settings) to 83 s (40 atoms, 108 k-points, light settings) on 16 vCPUs (AMD EPYC), summing to 3.2 min.", "r²SCAN relaxation (10 atoms, 256 k-points, spin-polarised, 5 steps): 16 s on 16 vCPUs (AMD EPYC).", "r²SCAN single point (20 atoms, 128 k-points, spin-polarised, light settings): 82 s on 16 vCPUs (AMD EPYC).", "r²SCAN single point with band energies (20 atoms, 288 k-points, bands at 77 k-points, spin-polarised): 41 s on 16 vCPUs (AMD EPYC).", "r²SCAN single point with density of states (20 atoms, 50 k-points, 400-point k-mesh for the density of states, spin-polarised): 27 s on 16 vCPUs (AMD EPYC).", "r²SCAN+SOC single point with density of states (20 atoms, 50 k-points, 400-point k-mesh for the density of states): 73 s on 16 vCPUs (AMD EPYC).", "Together these used 2.2 vCPU-hours."]}}